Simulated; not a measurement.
{"formula": "Sm2CoScO6", "space_group": "P2_1/c", "property": "point defect", "of": {"defect": "interstitial H"}, "method": {"name": "r²SCAN supercell at one k-point, searched from several starting structures in PBEsol, corrected for its size, and set against HSE06's band edges", "program": "VASP 6.6.1, with our DFT code for the band edges and the permittivity, and pydefect 0.10.1 for the correction"}, "notes": ["Charges from +1 to −1 were calculated, in a supercell of 80 atoms whose images lie 10.8 Å apart. There, at one mean-value k-point, away from Γ, VASP relaxed twelve defect structures with PBEsol, and then, with r²SCAN, the best at each charge that the defect held. A relaxation stops, often at its first step in the second functional, once it is predicted to gain under 4 meV more in the first or 8 meV in the second, and that gain is counted. One that runs out of steps may have up to 50 meV left. The size correction (after Kumagai and Oba) uses a static permittivity of 17.7 to 19.8 by axis.", "Aligned by the mean electrostatic potential, HSE06's valence-band top lies 1.56 eV below r²SCAN's, and its conduction-band bottom 0.74 eV above r²SCAN's, whose gap is 2.01 eV with the supercell's settings. The 4f electrons of Sm are held in the core, so any band edge, level or trapping that they would bring is left out. Unless it is said below, a deep level stays put while those edges move, so its depth changes by that edge's shift.", "The remaining notes are on the crystal's structure and ground state.", "Sm is calculated as trivalent, with its 4f electrons held in the core, so their moment and levels are left out. Its PAW file is pslibrary's, regenerated with an added f projector that was set by agreement with VASP.", "Sm's empty 4f level may really lie below the conduction band, and narrow the gap.", "The gap in r²SCAN is usually too narrow, unless a real 4f level lies inside it."], "structure": {"cell": {"a": 5.378, "b": 5.567, "c": 9.348, "beta": 124.58}, "sites": [["Sm", "4e", 0.2346, 0.0569, 0.7495], ["Co", "2a", 0, 0, 0], ["Sc", "2d", 0.5, 0, 0.5], ["O", "4e", 0.143, 0.2135, 0.4504], ["O", "4e", 0.2396, 0.6965, 0.4523], ["O", "4e", 0.3322, 0.0264, 0.2398]], "relaxed_in": "r²SCAN", "starting_structure": "a calculated one from the Alexandria database"}, "values": {"host_band_gap_eV": 4.3, "stable_charges": [1, 0], "transition_levels": [{"charges": "+1/0", "above_valence_band_eV": 3.01, "below_conduction_band_eV": 1.29}], "formation_energy_with_fermi_level_at_valence_band_top_eV": {"+1": -1.01, "0": 2.0, "-1": 6.57}, "formation_energy_with_fermi_level_in_mid_gap_eV": 1.14, "growth_for_these_energies": {"favours_the_defect": "most", "chemical_potentials_from_elements_at_0_K_eV": {"H": -0.83}, "in_equilibrium_with": ["the phases into which the crystal would decompose, in its place", "solid SmCoO₃ from the Materials Project", "solid Co₃O₄ from the Materials Project", "solid Sm₂O₃ from the Materials Project", "solid SmO(OH) from the Materials Project"]}, "unpaired_electrons": {"+1": 0, "0": 1}, "capture_of_a_carrier": {"charge_before": 0, "captures": "hole", "zero_phonon_line_eV": 3.01, "relaxation_energy_eV": 1.08, "mean_phonon_energy_meV": 73, "huang_rhys_factor": 14.7, "classical_barrier_to_nonradiative_capture_eV": 0.86, "emission_peak_if_radiative_eV": 1.93, "emission_width_at_300_K_eV": 0.7}}, "ground_state": {"method": "r²SCAN", "program": "our DFT code", "energy_above_hull_meV_per_atom": 9, "magnetic_order_without_4f_moments": "none"}, "notes_on_the_results": {"notes": ["No negative state was found to be stable in the gap (though the crossing (0/−1) lies only 0.26 eV inside the conduction band).", "At a charge of +1, it has 1 O at 1.00 Å. At a charge of 0, with one unpaired electron and 84% of the atoms' spin on one Co, it has 1 O at 0.99 Å.", "At a charge of −1 it or the atoms near it can rearrange, but the best such structure that was found misses being stable by 0.26 eV where it comes nearest: it has 1 Sc at 1.92 Å, 2 Sm at 1.99 to 2.17 Å and 4 O at 2.06 to 2.29 Å.", "These energies put the crystal 9 meV per atom above its competing phases of other formulas, which is within the functional's error, so it is taken as level with them, which narrows the chemical potentials' range or fixes them. From H₂ gas at 1000 K and 1 bar, whatever else that would form, H⁺ costs −1.13 eV with the Fermi level at the valence-band top.", "At a charge of 0 the defect can capture a hole from the valence-band top, which frees 3.01 eV. The atoms then move, by 1.9 amu^½ Å in mass-weighted distance, and give 1.08 eV to phonons, so the emission peaks at 1.93 eV. Of that relaxation, 0.24 eV is the correction for the cell's size, mostly for the ions' polarisation beyond it. The motion and its forces are only those within the cell. By the forces that set off that motion, the phonons' mean energy is 73 meV, and so the Huang–Rhys factor is 15. That makes the band 0.66 eV wide at half its height in the cold, and 0.70 eV at 300 K. The two states' parabolas cross 0.86 eV up, which is the classical barrier to capture without light. Any error in HSE06's gap passes into these energies. Stiff modes rule the phonons' mean energy, so the Huang–Rhys factor is a lower bound. The hole is taken from its band's edge, though by this method it first traps itself in this crystal, by 0.42 eV, which would lower the zero-phonon line by as much. In our tests in GaN, this method's emission peaks were 0.15 to 0.9 eV too low.", "H₂ and O₂ are taken as no richer than at 1000 K and 1 bar, and all else is at 0 K. Steam and hydrogen's other gaseous compounds are counted only as solids at 0 K, so in a crystal that hydrogen reduces easily the true formation energy is higher. With the Fermi level less than 1.01 eV above the valence-band top its energy is below zero, so it would form until it had pushed the Fermi level back.", "Only its likeliest places were calculated, so a lower one may have been missed. Only the nearest neighbours are listed, so longer bonds may be left out. The host's Co may turn high-spin beside a defect, which wasn't sought, so lower states may have been missed. HSE06 may make the gap of a non-magnetic compound of Co far too wide, as it does pyrite's by over 1 eV, so levels may lie nearer one edge or both than is given. The edges' error also passes into the formation energies of charged states, and of those with a shallow or localised carrier."], "on_the_method": {"known_error": "This sort of defect wasn't checked systematically, but donors' levels deeper than 0.1 eV were 0.4 eV from measured ones on average, and anion vacancies' 0.6 eV; formation energies were 0.5 eV off for Schottky and Frenkel pairs, nearly all in halides, and a like calculation of neutral oxygen vacancies was 0.8 eV off."}}, "run_times": {"this_property": ["Our DFT code, r²SCAN single point (20 atoms, 36 k-points): 12 s on 4 vCPUs (Intel Xeon).", "Our DFT code, HSE06 single point with band energies (20 atoms, 54 k-points, bands at 3 k-points): 1.9 min on 16 vCPUs (AMD EPYC).", "Our DFT code, r²SCAN single point with band energies (20 atoms, 90 k-points, bands at 4 k-points): 24 s on 4 vCPUs (Intel Xeon).", "Our DFT code, r²SCAN DFPT Γ-point phonons, permittivity and Born charges with their ground state (20 atoms, 72 k-points, 288-point k-mesh for the field's response in a reduced basis): 17 min on 16 vCPUs (Intel Xeon).", "pydefect, finite-size charge corrections, 14 runs: 2 to 3 s each on 4 vCPUs (AMD EPYC), summing to 36 s.", "Its runs, timed or not, include those on the perfect crystal, and any on an element, but not those behind its hull of competing phases."]}}